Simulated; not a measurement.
{"formula": "MoICl3", "space_group": "Cc", "property": "Bader charges", "method": {"name": "r²SCAN+U+rVV10 (U = 2.7 eV on Mo), with Bader's analysis of the density", "program": "our DFT code", "known_error": "In our tests on over 100 crystals, our DFT code's and VASP's mean charges of an element differed by 0.01 e in the median, and by about 0.3 e at most, in perchlorates, where our DFT code's match a calculation with all the electrons."}, "notes": ["Sites are numbered by element in the order of the structure's list, and are given only where an element's atoms differ by 0.05 e or more.", "A Bader charge is not an oxidation state: in a salt it's usually smaller, and in an alloy it also counts how the atoms share the space.", "Our own script averages the atoms' charges, and gives any maximum of the density on a bond between two like atoms of a non-metal or metalloid to those atoms.", "Electrons between the atoms, as in an electride, count as an atom's unless the density has a maximum there.", "The values leave out spin–orbit coupling.", "The remaining notes are on the crystal's structure and ground state.", "r²SCAN+U+rVV10 can choose the wrong magnetic order, or give one to a crystal that really has none."], "caution": "The crystal's structure or ground state is in some doubt; see the notes after the results.", "structure": {"cell": {"a": 7.277, "b": 14.978, "c": 6.183, "beta": 126.46}, "sites": [["Mo", "4a", 0, 0.0679, 0], ["I", "4a", 0.2349, 0.3062, 0.5073], ["Cl", "4a", 0.2354, 0.0528, 0.4963], ["Cl", "4a", 0.2494, 0.1778, 0.0417], ["Cl", "4a", 0.268, 0.4438, 0.0078]], "relaxed_in": "r²SCAN+U+rVV10 (U = 2.7 eV on Mo)", "starting_structure": "a calculated one from the Alexandria database"}, "values": {"mean_charges_e": {"Mo": 1.7, "I": 0.0, "Cl": -0.57}, "charges_of_unlike_sites_e": {"Cl1": -0.58, "Cl2": -0.53, "Cl3": -0.59}, "mean_basin_volumes_Å3": {"Mo": 14.0, "I": 38.1, "Cl": 27.8}}, "ground_state": {"method": "r²SCAN+U+rVV10", "program": "our DFT code", "energy_above_hull_meV_per_atom": 172, "magnetic_order": "ferromagnetic"}, "notes_on_the_results": {"notes": ["The remaining notes are on the crystal's structure and ground state.", "A U works against bonds between atoms of Mo or W, and favours moments in their place. In this crystal, atoms of Mo or W have moments, and their polyhedra share edges or faces. Not all such neighbours really bond. But if these do, their moments, their couplings and the gap may be false, and a form with shorter bonds may be more stable.", "The crystal comes out as a metal with its U, which suits insulators: a U favours moments, and an order of charges or orbitals that would open a gap can be missed."]}, "run_times": {"this_property": ["Our DFT code, r²SCAN+U+rVV10 single point with Bader charges (10 atoms, 384 k-points, spin-polarised): 1.8 min on 16 vCPUs (Intel Xeon)."]}}